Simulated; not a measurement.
{"series": "Te on S in 2H-MoS₂", "what_changes": "the dopant's concentration, and with it the shape of its ordered array", "about": "These values are gathered from the members' own records, and the series may have further members that aren't given here. A pair of members is compared in the methods that have both. The methods disagree on it if two put it in opposite orders, each by more than any stated margin, and it's otherwise too close to tell if one is within that margin. Signs are counted likewise. A percentage is null where the mean size is within the margin. Agreement between methods doesn't show that they're right.", "quantities": [{"quantity": "free electrons for each dopant, with holes negative", "methods_and_checks": ["Plane-wave PAW calculations in VASP 6.6.1 (our patched build) of ordered supercells with the undoped lattice, on r²SCAN's structures (with rVV10 in a layered host), with no spin–orbit coupling. Our own script unfolds their bands onto the host's."], "members": [{"member": "1% of the S sites (3.7×10²⁰ cm⁻³)", "note": "In TASK other states lie between the host's edges, so the cell's own gap is narrower. In TASK the undoped host has a valley further into the gap than the edge that is followed.", "r²SCAN": 0.0, "TASK": 0.0, "LAK": 0.0}, {"member": "2.08% of the S sites (7.7×10²⁰ cm⁻³)", "note": "In TASK other states lie between the host's edges, so the cell's own gap is narrower. In TASK the undoped host has a valley further into the gap than the edge that is followed.", "HSE06": 0.0, "r²SCAN": 0.0, "TASK": 0.0, "LAK": 0.0}, {"member": "6.25% of the S sites (2.3×10²¹ cm⁻³)", "note": "In HSE06, r²SCAN and TASK other states lie between the host's edges, so the cell's own gap is narrower. In TASK the undoped host has a valley further into the gap than the edge that is followed.", "HSE06": 0.0, "r²SCAN": 0.0, "TASK": 0.0, "LAK": 0.0}], "agreement": {"margin": 0.15, "all methods": {"on_each_member's_sign": {"agree": 0, "disagree": 0, "too_close_to_tell": 3}, "on_each_pair's_order": {"agree": 0, "disagree": 0, "too_close_to_tell": 3}}, "TASK against r²SCAN": {"on_each_member's_sign": {"agree": 0, "disagree": 0, "too_close_to_tell": 3}, "on_each_pair's_order": {"agree": 0, "disagree": 0, "too_close_to_tell": 3}, "mean_difference": 0.0, "mean_absolute_difference_as_percent_of_the_mean_size": null, "mean_absolute_difference_in_changes_between_members_as_percent_of_their_mean_size": null}, "LAK against r²SCAN": {"on_each_member's_sign": {"agree": 0, "disagree": 0, "too_close_to_tell": 3}, "on_each_pair's_order": {"agree": 0, "disagree": 0, "too_close_to_tell": 3}, "mean_difference": 0.0, "mean_absolute_difference_as_percent_of_the_mean_size": null, "mean_absolute_difference_in_changes_between_members_as_percent_of_their_mean_size": null}, "HSE06 against r²SCAN": {"on_each_member's_sign": {"agree": 0, "disagree": 0, "too_close_to_tell": 2}, "on_each_pair's_order": {"agree": 0, "disagree": 0, "too_close_to_tell": 1}, "mean_difference": 0.0, "mean_absolute_difference_as_percent_of_the_mean_size": null, "mean_absolute_difference_in_changes_between_members_as_percent_of_their_mean_size": null}}}, {"quantity": "the gap between the cell's own filled and empty bands, at the undoped lattice, in eV", "methods_and_checks": ["Plane-wave PAW calculations in VASP 6.6.1 (our patched build) of ordered supercells with the undoped lattice, on r²SCAN's structures (with rVV10 in a layered host), with no spin–orbit coupling. Our own script unfolds their bands onto the host's. It's over the k-points that were run, and counts the dopant's own bands. It's negative where they overlap, and isn't given where the carriers are clearly free or a band is partly filled."], "members": [{"member": "1% of the S sites (3.7×10²⁰ cm⁻³)", "note": "In TASK other states lie between the host's edges, so the cell's own gap is narrower. In TASK the undoped host has a valley further into the gap than the edge that is followed.", "r²SCAN": 1.012, "TASK": 1.122, "LAK": 1.064}, {"member": "2.08% of the S sites (7.7×10²⁰ cm⁻³)", "note": "In TASK other states lie between the host's edges, so the cell's own gap is narrower. In TASK the undoped host has a valley further into the gap than the edge that is followed.", "HSE06": 1.42, "r²SCAN": 0.972, "TASK": 1.088, "LAK": 1.027}, {"member": "6.25% of the S sites (2.3×10²¹ cm⁻³)", "note": "In HSE06, r²SCAN and TASK other states lie between the host's edges, so the cell's own gap is narrower. In TASK the undoped host has a valley further into the gap than the edge that is followed.", "HSE06": 1.293, "r²SCAN": 0.863, "TASK": 0.973, "LAK": 0.923}], "agreement": {"margin": 0.01, "all methods": {"on_each_member's_sign": {"agree": 3, "disagree": 0}, "on_each_pair's_order": {"agree": 3, "disagree": 0}}, "TASK against r²SCAN": {"on_each_member's_sign": {"agree": 3, "disagree": 0}, "on_each_pair's_order": {"agree": 3, "disagree": 0}, "mean_difference": 0.112, "mean_absolute_difference_as_percent_of_the_mean_size": 11.8, "mean_absolute_difference_in_changes_between_members_as_percent_of_their_mean_size": 4.0}, "LAK against r²SCAN": {"on_each_member's_sign": {"agree": 3, "disagree": 0}, "on_each_pair's_order": {"agree": 3, "disagree": 0}, "mean_difference": 0.0557, "mean_absolute_difference_as_percent_of_the_mean_size": 5.9, "mean_absolute_difference_in_changes_between_members_as_percent_of_their_mean_size": 5.4}, "HSE06 against r²SCAN": {"on_each_member's_sign": {"agree": 2, "disagree": 0}, "on_each_pair's_order": {"agree": 1, "disagree": 0}, "mean_difference": 0.439, "mean_absolute_difference_as_percent_of_the_mean_size": 47.8, "mean_absolute_difference_in_changes_between_members_as_percent_of_their_mean_size": 16.5}}}, {"quantity": "the change in the gap between the host's band edges, at the undoped lattice, in eV", "methods_and_checks": ["Plane-wave PAW calculations in VASP 6.6.1 (our patched build) of ordered supercells with the undoped lattice, on r²SCAN's structures (with rVV10 in a layered host), with no spin–orbit coupling. Our own script unfolds their bands onto the host's. None of these functionals has the carriers' dynamical screening, which narrows a real doped crystal's gap, and only the hybrid has part of their exchange. The gap's narrowing by carriers missed our check: for Si in β-Ga₂O₃ and Zn in GaAs, HSE06 gave only about 12% of that inferred from measurements, and the meta-GGAs about 5%. It missed our check on the differences between one host's dopants. The array's shape matters. For 147 dopants in two shapes of cell, scaled to one concentration, r²SCAN's change of gap differed by a median of 0.012 eV (28% of it), and for one in ten by over 0.04 eV, or more than its own size. The edges are the host's own, at Γ and at 0.53 of the way from Γ to K, and each is the mean of any states that the dopant splits, at one k-point of the cell. Its own states, a split-off one or another valley may lie further into the gap."], "members": [{"member": "1% of the S sites (3.7×10²⁰ cm⁻³)", "note": "In TASK other states lie between the host's edges, so the cell's own gap is narrower. In TASK the undoped host has a valley further into the gap than the edge that is followed.", "r²SCAN": -0.017, "TASK": -0.019, "LAK": -0.016}, {"member": "2.08% of the S sites (7.7×10²⁰ cm⁻³)", "note": "In TASK other states lie between the host's edges, so the cell's own gap is narrower. In TASK the undoped host has a valley further into the gap than the edge that is followed.", "HSE06": -0.043, "r²SCAN": -0.034, "TASK": -0.042, "LAK": -0.032}, {"member": "6.25% of the S sites (2.3×10²¹ cm⁻³)", "note": "In HSE06, r²SCAN and TASK other states lie between the host's edges, so the cell's own gap is narrower. In TASK the undoped host has a valley further into the gap than the edge that is followed.", "HSE06": -0.135, "r²SCAN": -0.111, "TASK": -0.13, "LAK": -0.109}], "agreement": {"margin": 0.01, "all methods": {"on_each_member's_sign": {"agree": 3, "disagree": 0}, "on_each_pair's_order": {"agree": 3, "disagree": 0}}, "TASK against r²SCAN": {"on_each_member's_sign": {"agree": 3, "disagree": 0}, "on_each_pair's_order": {"agree": 3, "disagree": 0}, "mean_difference": -0.00967, "mean_absolute_difference_as_percent_of_the_mean_size": 17.9, "mean_absolute_difference_in_changes_between_members_as_percent_of_their_mean_size": 18.1}, "LAK against r²SCAN": {"on_each_member's_sign": {"agree": 3, "disagree": 0}, "on_each_pair's_order": {"agree": 3, "disagree": 0}, "mean_difference": 0.00167, "mean_absolute_difference_as_percent_of_the_mean_size": 3.1, "mean_absolute_difference_in_changes_between_members_as_percent_of_their_mean_size": 1.1}, "HSE06 against r²SCAN": {"on_each_member's_sign": {"agree": 2, "disagree": 0}, "on_each_pair's_order": {"agree": 1, "disagree": 0}, "mean_difference": -0.0165, "mean_absolute_difference_as_percent_of_the_mean_size": 22.8, "mean_absolute_difference_in_changes_between_members_as_percent_of_their_mean_size": 19.5}}}, {"quantity": "the change in the gap once the lattice is free, in eV", "methods_and_checks": ["Plane-wave PAW calculations in VASP 6.6.1 (our patched build) of ordered supercells with the undoped lattice, on r²SCAN's structures (with rVV10 in a layered host), with no spin–orbit coupling. Our own script unfolds their bands onto the host's. None of these functionals has the carriers' dynamical screening, which narrows a real doped crystal's gap, and only the hybrid has part of their exchange. The gap's narrowing by carriers missed our check: for Si in β-Ga₂O₃ and Zn in GaAs, HSE06 gave only about 12% of that inferred from measurements, and the meta-GGAs about 5%. It missed our check on the differences between one host's dopants. The array's shape matters. For 147 dopants in two shapes of cell, scaled to one concentration, r²SCAN's change of gap differed by a median of 0.012 eV (28% of it), and for one in ten by over 0.04 eV, or more than its own size. The edges are the host's own, at Γ and at 0.53 of the way from Γ to K, and each is the mean of any states that the dopant splits, at one k-point of the cell. Its own states, a split-off one or another valley may lie further into the gap. To that is added the undoped host's change of gap, in r²SCAN+rVV10, under the strain that would free the doped cell."], "members": [{"member": "1% of the S sites (3.7×10²⁰ cm⁻³)", "note": "In TASK other states lie between the host's edges, so the cell's own gap is narrower. In TASK the undoped host has a valley further into the gap than the edge that is followed.", "r²SCAN": 0.002, "TASK": 0.0, "LAK": 0.003}, {"member": "2.08% of the S sites (7.7×10²⁰ cm⁻³)", "note": "In TASK other states lie between the host's edges, so the cell's own gap is narrower. In TASK the undoped host has a valley further into the gap than the edge that is followed.", "HSE06": -0.002, "r²SCAN": 0.007, "TASK": -0.001, "LAK": 0.009}, {"member": "6.25% of the S sites (2.3×10²¹ cm⁻³)", "note": "In HSE06, r²SCAN and TASK other states lie between the host's edges, so the cell's own gap is narrower. In TASK the undoped host has a valley further into the gap than the edge that is followed.", "HSE06": -0.023, "r²SCAN": 0.001, "TASK": -0.018, "LAK": 0.002}], "agreement": {"margin": 0.01, "all methods": {"on_each_member's_sign": {"agree": 0, "disagree": 0, "too_close_to_tell": 3}, "on_each_pair's_order": {"agree": 0, "disagree": 0, "too_close_to_tell": 3}}, "TASK against r²SCAN": {"on_each_member's_sign": {"agree": 0, "disagree": 0, "too_close_to_tell": 3}, "on_each_pair's_order": {"agree": 0, "disagree": 0, "too_close_to_tell": 3}, "mean_difference": -0.00967, "mean_absolute_difference_as_percent_of_the_mean_size": null, "mean_absolute_difference_in_changes_between_members_as_percent_of_their_mean_size": null}, "LAK against r²SCAN": {"on_each_member's_sign": {"agree": 0, "disagree": 0, "too_close_to_tell": 3}, "on_each_pair's_order": {"agree": 0, "disagree": 0, "too_close_to_tell": 3}, "mean_difference": 0.00133, "mean_absolute_difference_as_percent_of_the_mean_size": null, "mean_absolute_difference_in_changes_between_members_as_percent_of_their_mean_size": null}, "HSE06 against r²SCAN": {"on_each_member's_sign": {"agree": 0, "disagree": 0, "too_close_to_tell": 2}, "on_each_pair's_order": {"agree": 0, "disagree": 0, "too_close_to_tell": 1}, "mean_difference": -0.0165, "mean_absolute_difference_as_percent_of_the_mean_size": null, "mean_absolute_difference_in_changes_between_members_as_percent_of_their_mean_size": null}}}, {"quantity": "the lattice's mean linear strain over the dopants' density, in Å³", "methods_and_checks": ["r²SCAN+rVV10 in VASP 6.6.1 (our patched build): the stress of an ordered supercell, relaxed at the undoped lattice, over the host's stiffness. Against measured lattices, for 17 dopants in Si, Ge, diamond, GaAs, GaSb and two oxides, the median error in the strain over the dopants' density was 0.25 Å³, or 9%, with every sign right, which passed our check. In those oxides, Nb's in SrTiO₃ was 1% too large, and Sn's in In₂O₃ 37% too small. It has no layered host."], "members": [{"member": "1% of the S sites (3.7×10²⁰ cm⁻³)", "note": "In TASK other states lie between the host's edges, so the cell's own gap is narrower. In TASK the undoped host has a valley further into the gap than the edge that is followed.", "r²SCAN+rVV10": 5.14}, {"member": "2.08% of the S sites (7.7×10²⁰ cm⁻³)", "note": "In TASK other states lie between the host's edges, so the cell's own gap is narrower. In TASK the undoped host has a valley further into the gap than the edge that is followed.", "r²SCAN+rVV10": 5.21}, {"member": "6.25% of the S sites (2.3×10²¹ cm⁻³)", "note": "In HSE06, r²SCAN and TASK other states lie between the host's edges, so the cell's own gap is narrower. In TASK the undoped host has a valley further into the gap than the edge that is followed.", "r²SCAN+rVV10": 4.87}]}, {"quantity": "the strain across c over the dopants' density, in Å³", "methods_and_checks": ["r²SCAN+rVV10 in VASP 6.6.1 (our patched build): the stress of an ordered supercell, relaxed at the undoped lattice, over the host's stiffness. Against measured lattices, for 17 dopants in Si, Ge, diamond, GaAs, GaSb and two oxides, the median error in the strain over the dopants' density was 0.25 Å³, or 9%, with every sign right, which passed our check. In those oxides, Nb's in SrTiO₃ was 1% too large, and Sn's in In₂O₃ 37% too small. It has no layered host."], "members": [{"member": "1% of the S sites (3.7×10²⁰ cm⁻³)", "note": "In TASK other states lie between the host's edges, so the cell's own gap is narrower. In TASK the undoped host has a valley further into the gap than the edge that is followed.", "r²SCAN+rVV10": 2.52}, {"member": "2.08% of the S sites (7.7×10²⁰ cm⁻³)", "note": "In TASK other states lie between the host's edges, so the cell's own gap is narrower. In TASK the undoped host has a valley further into the gap than the edge that is followed.", "r²SCAN+rVV10": 2.49}, {"member": "6.25% of the S sites (2.3×10²¹ cm⁻³)", "note": "In HSE06, r²SCAN and TASK other states lie between the host's edges, so the cell's own gap is narrower. In TASK the undoped host has a valley further into the gap than the edge that is followed.", "r²SCAN+rVV10": 2.42}]}, {"quantity": "the strain along c over the dopants' density, in Å³", "methods_and_checks": ["r²SCAN+rVV10 in VASP 6.6.1 (our patched build): the stress of an ordered supercell, relaxed at the undoped lattice, over the host's stiffness. Against measured lattices, for 17 dopants in Si, Ge, diamond, GaAs, GaSb and two oxides, the median error in the strain over the dopants' density was 0.25 Å³, or 9%, with every sign right, which passed our check. In those oxides, Nb's in SrTiO₃ was 1% too large, and Sn's in In₂O₃ 37% too small. It has no layered host."], "members": [{"member": "1% of the S sites (3.7×10²⁰ cm⁻³)", "note": "In TASK other states lie between the host's edges, so the cell's own gap is narrower. In TASK the undoped host has a valley further into the gap than the edge that is followed.", "r²SCAN+rVV10": 10.39}, {"member": "2.08% of the S sites (7.7×10²⁰ cm⁻³)", "note": "In TASK other states lie between the host's edges, so the cell's own gap is narrower. In TASK the undoped host has a valley further into the gap than the edge that is followed.", "r²SCAN+rVV10": 10.65}, {"member": "6.25% of the S sites (2.3×10²¹ cm⁻³)", "note": "In HSE06, r²SCAN and TASK other states lie between the host's edges, so the cell's own gap is narrower. In TASK the undoped host has a valley further into the gap than the edge that is followed.", "r²SCAN+rVV10": 9.78}]}]}